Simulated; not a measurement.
{"fragment": "H2", "formula": "H2", "covered_by": "N(CH3)2*, 7 in the cell, or 4.8 a nm²", "face": "θ-CuAl₂(001)", "about": "Part of a network of reactions for the thermal atomic layer deposition of CuAl2 on itself. The slab was cut from the crystal at rev-vdW-DF2's lattice (a = 6.044, c = 4.870 Å), and is 7.1 Å thick, with its lowest 55% of atoms held and Al outermost. In rev-vdW-DF2 it had the lowest surface energy of 29 endings of 9 low-index faces that aren't polar, each in its smallest cell, at chemical potentials midway between those of the film's equilibria with its two neighbouring solids. In rev-vdW-DF2's tests of this slab with Cl, CO and an adatom, a finer k-mesh than the energies' moved an energy of adsorption by up to 0.07 eV (5.8%), a wider cell (where the site was the same) by 0.02 eV (1.8%), and more held layers by 0.10 eV (8.0%), where the percentages are of those energies' mean size. The film is taken to be this form of the crystal, though it may grow in another, or be amorphous.", "method": "Plane-wave PAW DFT in our DFT code. rev-vdW-DF2 made the structures and vibrations, from starts that learned potentials proposed, and r²SCAN+rVV10, optB88-vdW and RPBE are single points on those structures. optB88-vdW is close kin to rev-vdW-DF2, so their agreement shows little. RPBE has no dispersion, so it binds large fragments too weakly, to the slab and to each other. A star marks what is adsorbed. Energies are electronic, with no zero-point energy unless they say so. PET-MAD ran with D3 dispersion. The slab is Al64Cu24, with its lowest 48 atoms held, in a cell of 1.46 nm² by 25 Å, with a dipole correction. Its k-mesh is 3×3 for structures and 3×3 for energies, which are extrapolated from a Gaussian smearing of 0.2 eV. Each energy had a search for lower electronic states. rev-vdW-DF2's also tested for a magnet, and the other methods have spin only where it found one. In a bond or a structure the slab's atoms are marked (s) and the layer's (l), and z is from the slab's highest atom under the layer alone. Atoms count as bonded within 1.22 times the sum of their covalent radii plus 0.1 Å, and hollows of different stacking aren't told apart. Wavenumbers are with the slab held still, so by the reduced mass the stretch of a bond to one of its atoms is too low, by up to about half where that atom is much the lighter. The layer is held still too, so the stretch of a heavy atom's bond to one of its light atoms can be several times too low. The layer's copies are spectators, and whatever the equation names is added to them. Every structure has that same count, which stay whole on the slab but are arranged anew, and its energy is taken against the layer alone, as its own search arranged it, which needn't be the lowest way. What is added can squeeze the spectators into the rest of a small cell, which can cost more than on a wide face at this coverage. Only a metal atom that is added, bare or in a complex, may bond to spectators, and not if one of its ligands is their like. Any other bond to one counts as another species, and so as another step. Whether such a layer would form, or last at a process's temperature, isn't tested here.", "the_layer_alone_in_rev-vdW-DF2": {"copies_by_their_bonds": {"N to 2 Al": 5, "N to 1 Al": 2}, "it_rebuilds_the_face": "It moves atoms of the slab by up to about 0.9 Å."}, "known_errors": ["Against 9 binding energies of H, O and small molecules on Ru, Rh and Ir, derived from measurements, the mean absolute error was 0.33 eV (29% of the mean size) in rev-vdW-DF2, 0.49 (43%) in r²SCAN+rVV10, 0.33 (29%) in optB88-vdW and 0.29 (25%) in RPBE. In rev-vdW-DF2, all of them were too strong. RPBE's error is mostly that of NH₃ and two alkanes, which it binds too weakly or not at all. In rev-vdW-DF2, 7 differences between them of over 0.2 eV (0.61 on average) were 25% off, and 100% had the right sign. So rev-vdW-DF2 missed our pass mark (0.2 eV and 25%, with differences under 50% off and 85% right in sign). Trends between faces are barely tested. No measured case had a halogen, a precursor or a large ligand, or was on Mo or a compound.", "That check is of clean faces. Among spectators only two values were checked, water's binding among O on Ru and CO's barrier to burning among O on Rh (with 0.44 of a layer, against the measured 0.5), and the mean absolute error was 0.18 eV (20% of the mean size) in rev-vdW-DF2, 0.33 (37%) in r²SCAN+rVV10, 0.18 (21%) in optB88-vdW and 0.27 (30%) in RPBE. These are too few for a pass.", "A lower arrangement may exist. A fragment that is no step's reactant has seldom had such a start.", "Of 161 random states and tops on covered faces, a search twice as long from another seed found one lower by over 0.1 eV for 29 (18%), by 1.12 eV at most, and only a higher one for 25. It found one for 1 of the 2 that had none.", "In 14 random cases with no spin in the narrower cells, VASP's r²SCAN+rVV10 gave the saddles' heights over their two ends within 0.008 eV of this program's on average (1.0% of their mean size), and 0.04 eV at worst."], "search": "The learned potential PET-MAD relaxed 56 starts, and then 32 changes to the lowest. The starts brought the free molecule down onto the layer or into a hole in it, or took its poses from the clean face, so a lower form may lie behind a barrier. Another learned potential relaxed the lowest again. DFT relaxed 6 of the proposed structures.", "reaction": "H2(g) → H2*", "its_energy_eV": {"covered": {"rev-vdW-DF2": -0.06, "r²SCAN+rVV10": -0.04, "optB88-vdW": -0.08, "RPBE": 0.01, "range": "0.09 eV, of values near zero (0.04 eV without RPBE)", "signs": "too near zero to tell"}, "clean": {"rev-vdW-DF2": -0.05, "r²SCAN+rVV10": -0.05, "optB88-vdW": -0.06, "RPBE": 0.01}}, "rise_from_the_clean_face_eV": {"rev-vdW-DF2": -0.01, "r²SCAN+rVV10": 0.0, "optB88-vdW": -0.02, "RPBE": 0.0, "range": "0.02 eV, of values near zero (0.02 eV without RPBE)", "signs": "too near zero to tell"}, "in_rev-vdW-DF2": {"bonded": "it lies clear of the slab", "bonded_on_the_clean_face": "no bond to the slab", "bonds_to_the_slab_Å": "none, and the nearest contact is 5.53 Å", "own_bonds_Å": {"H1–H2": 0.75}, "bader_charge_e": -0.0, "bader_charges_e": {"H1": 0.01, "H2": -0.01}, "work_function_eV": {"the_layer_alone": 2.85, "with_it": 2.84}, "wavenumbers_cm-1": "86 113 121 144 162 4278", "to_the_nearest_spectators_Å": ["H1–H(l) 2.55", "H1–H(l) 2.75", "H1–H(l) 2.88"], "structure_Å": "H1 0.00 0.00 4.49; H2 -0.45 0.43 4.91; H(l) 1.98 -1.05 3.29; H(l) -0.46 1.55 2.26; H(l) -1.50 -2.00 3.05"}, "notes_on_the_results": {"doubts": ["H2*, with the layer, moves an atom of the slab by about 0.91 Å, so it doesn't simply lie on the face as that was cut."]}, "run_times": ["a search for a fragment's layers with the learned potential PET-MAD (196 atoms): 6,075 s on 16 vCPUs (AMD EPYC).", "anneals by molecular dynamics, and relaxations with a learned potential, and not DFT (151 atoms): 140 s on one shared H100.", "relaxations with a learned potential, and not DFT, 2 runs (151 to 153 atoms): 2 s each on one shared H100.", "rev-vdW-DF2 relaxation of a slab in our DFT code, 11 runs (151 to 153 atoms): 208 to 1,037 s each on 16 vCPUs (AMD EPYC, Intel Xeon).", "rev-vdW-DF2 single point on a slab in our DFT code, with a search for lower electronic states, 3 runs (151 to 153 atoms): 163 to 354 s each on 16 vCPUs (AMD EPYC, Intel Xeon).", "a search for a fragment's poses with the learned potential PET-MAD (90 atoms): 139 s on 16 vCPUs (AMD EPYC).", "a search for a fragment's poses among spectators with the learned potential PET-MAD (153 atoms): 934 s on 16 vCPUs (AMD EPYC).", "r²SCAN+rVV10 single point on a slab in our DFT code, with a search for lower electronic states, 2 runs (151 to 153 atoms): 196 to 572 s each on 16 vCPUs (AMD EPYC, Intel Xeon).", "optB88-vdW single point on a slab in our DFT code, with a search for lower electronic states, 2 runs (151 to 153 atoms): 78 to 180 s each on 16 vCPUs (AMD EPYC, Intel Xeon).", "RPBE single point on a slab in our DFT code, with a search for lower electronic states, 2 runs (151 to 153 atoms): 52 to 55 s each on 16 vCPUs (AMD EPYC).", "rev-vdW-DF2 force constants of an adsorbate by finite differences in our DFT code (153 atoms): 613 s on 16 vCPUs (Intel Xeon)."]}